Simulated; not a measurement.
{"formula": "PbCoHBP2O9", "space_group": "P-1", "property": "band gap", "method": {"name": "HSE06, without phonons or spin–orbit coupling, but for the values that name the coupling", "program": "dft", "known_error": "In our tests on 44 magnetic insulators of 3d metals, HSE06 missed the measured gap, mostly an edge of absorption, by 0.7 eV on average, and was usually too wide."}, "notes": ["Excitations within a partly filled d shell can absorb light far below this gap.", "That is with the moments along c, and is only an estimate, since a magnet's band edges may be other states in the two methods.", "Coordinates of k are in the reciprocal axes of the conventional cell.", "The remaining notes are on the crystal's structure and ground state.", "r²SCAN+U can choose the wrong magnetic order, or give one to a crystal that really has none."], "values": {"band_gap_eV": 4.96, "gap_type": "direct", "valence_top_at": "zone-boundary point k = (0.5, 0, 0)", "conduction_bottom_at": "zone-boundary point k = (0.5, 0, 0)", "least_direct_gap_eV": 4.96, "band_gap_with_spin_orbit_eV": 4.91, "sizes_of_the_largest_moments_within_atomic_spheres_μB": {"Co": 2.64}}, "structure": {"cell": {"a": 5.222, "b": 7.888, "c": 8.401, "alpha": 89.96, "beta": 79.36, "gamma": 87.75}, "sites": [["Pb", "2i", 0.2312, 0.3047, 0.0808], ["Co", "2i", 0.2311, 0.8016, 0.1977], ["H", "2i", 0.0227, 0.8332, 0.5006], ["B", "2i", 0.3749, 0.7457, 0.5452], ["P", "2i", 0.2723, 0.9352, 0.8191], ["P", "2i", 0.3066, 0.4306, 0.7044], ["O", "2i", 0.0115, 0.0302, 0.1998], ["O", "2i", 0.0595, 0.3734, 0.8144], ["O", "2i", 0.1994, 0.815, 0.4429], ["O", "2i", 0.2346, 0.6082, 0.6424], ["O", "2i", 0.2783, 0.7898, 0.942], ["O", "2i", 0.377, 0.3117, 0.554], ["O", "2i", 0.4003, 0.093, 0.8659], ["O", "2i", 0.444, 0.8716, 0.656], ["O", "2i", 0.4709, 0.5675, 0.2006]], "relaxed_in": "r²SCAN+U (U = 2.3 eV on Co)", "starting_structure": "a calculated one from the Materials Project"}, "ground_state": {"method": "r²SCAN+U", "program": "dft", "energy_above_hull_meV_per_atom": 0, "band_gap_eV": 3.84, "band_gap_with_spin_orbit_eV": 3.79, "magnetic_order": "antiferromagnetic"}, "notes_on_the_results": {"notes": ["The conduction bands are as low at the zone-boundary point k = (0.5, 0.5, 0), to within 0.01 eV.", "The gap with spin–orbit coupling is HSE06's, less the 0.05 eV that the coupling takes from the gap in r²SCAN+U on this structure."]}, "run_times": {"this_property": ["HSE06 single point with band energies (30 atoms, 18 k-points, bands at 6 k-points, spin-polarised): 3.3 min on 16 vCPUs (Intel Xeon)."]}}